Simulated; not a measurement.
{"formula": "ZrWMn", "space_group": "Imma", "property": "plasma frequency and Fermi velocity", "method": {"name": "r²SCAN", "program": "The DFT code and BoltzTraP2 26.3.1", "known_error": "In our tests on 28 metals, its plasma frequencies missed the measured ones by 13% in the median and were mostly too high, most of all in the magnets Fe and FeSn, at 1.7 and 2.6 times the measured."}, "notes": ["BoltzTraP2 interpolated the bands from 175 irreducible k-points. The sums over the Fermi surface are at 300 K, without spin–orbit coupling. The plasma frequency is Drude's, unscreened. All electrons are taken to have one mean free path λ, which isn't calculated. Correlations that make electrons heavier are left out.", "These are the figures of the magnetic order that is given, and can change much with that order.", "The remaining notes are on the crystal's structure and ground state.", "r²SCAN can give a metal moments that are too large, or that the real one lacks, and can choose the wrong order."], "values": {"plasma_frequency_eV": 3.05, "rms_fermi_velocity_1e5_m_per_s": 3.43, "resistivity_times_mean_free_path_1e-16_ohm_m2": 18.9, "lowest_plasma_frequency_eV": 1.78, "highest_plasma_frequency_eV": 3.59, "resistivity_times_mean_free_path_along_best_axis_1e-16_ohm_m2": 13.6, "resistivity_times_mean_free_path_along_worst_axis_1e-16_ohm_m2": 51.6}, "structure": {"cell": {"a": 5.188, "b": 5.291, "c": 7.388}, "sites": [["Zr", "4e", 0, 0.25, 0.6258], ["W", "4c", 0.25, 0.25, 0.25], ["Mn", "4a", 0, 0, 0]], "relaxed_in": "r²SCAN", "starting_structure": "a calculated one, made by putting other elements into a structure from the Materials Project or the Crystallography Open Database and relaxing it with the learned potential PET-OMat"}, "ground_state": {"method": "r²SCAN", "program": "dft", "energy_above_hull_meV_per_atom": 72, "magnetic_order": "antiferromagnetic"}, "notes_on_the_results": {"notes": ["The plasma frequency is 3.59 eV along b, 3.44 along a and 1.78 along c, with a root mean square of 3.05. On their own k-mesh, these sums have 0.51 states per eV and atom at the Fermi level.", "The resistivity times λ is 13.6 × 10⁻¹⁶ Ω m² along b, 15.2 along a and 51.6 along c, with a harmonic mean of 18.9."]}, "run_times": {"this_property": ["r²SCAN single point with band energies, 3 runs (12 atoms, 420 k-points, spin-polarised): from 23 s (bands at 72 k-points) to 67 s (bands at 320 k-points) on 16 vCPUs (AMD EPYC), summing to 2.0 min.", "BoltzTraP2, band interpolation and Boltzmann transport, 2 runs (12 atoms, 16 bands): 4 s (72 irreducible k-points) and 4 s (175 irreducible k-points) on 4 vCPUs (AMD EPYC).", "Together these used 33 vCPU-minutes."]}}